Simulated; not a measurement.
{"reaction": "[CoCl₅(H₂O)]²⁻ + Cl⁻ ⇌ [CoCl₆]³⁻ + H₂O", "what": "Binding of Cl⁻, to give Co(III) with 6 × chloride, at a net charge of −3", "ligand": {"name": "chloride", "as_a_neutral_molecule": "HCl", "SMILES_without_its_movable_protons,_and_with_its_donors_numbered": "[Cl-:1]"}, "about": "An equilibrium in water at 25 °C and infinite dilution, of the sort that decides what wet etches, cleans and polishes dissolve and keep in solution. A complex here has one central atom, and is given in its lowest form found, with whatever number of bound waters that has. Ions and ligands are crossed to fill series, so many of these species would really precipitate, polymerise or react further, or form too slowly to be seen, and none of that is considered.", "series": ["Binding of Cl⁻, to give M(III) with 6 × chloride, at a net charge of −3", "Binding of L, with a charge of −1, to give Co(III) with 6 × L, at a net charge of −3", "Binding of Cl⁻, to give Co(III) with n × chloride, at a net charge of +3 − n"], "method": {"solvent": "There are two models of the water, both inside a continuum. The fuller one gives each solute 12 explicit outer waters, beyond any that are bound to its centre. The other has no outer waters. The continuum has no hydrogen bonds, and hydrates small or highly charged ions too weakly, so without outer waters a reaction that neutralises charge is often too favourable by many powers of ten.", "structures": "The learned potential OrbMol-v2, with a cheap continuum and corrections from DFT, searched the number of bound waters, the donors, the protons' places, the shape and the conformation. The lowest forms were then relaxed in B3LYP-D4 by PySCF, in C-PCM water with SMD's radii, with def2-SVP on H to F, def2-TZVP on heavier atoms (less the main groups' f functions), and diffuse functions on N, chalcogens and halogens. They were ranked by their free energy in ωB97M-V, the main method, less 8 kJ/mol for each bound water, which is our estimate of its gain from outer waters. The lowest was given outer waters, as were any close second and any likely form with one or two more bound waters, which may last only among outer ones. The lowest of those was then taken, by that method and the potential's vibrations, or by DFT's own where those were in doubt. It's used in every method. The model with no outer waters uses the form from which that cluster was begun, which needn't be its own lowest. Except under its clusters, a species is described below as it is with no outer waters.", "outer_waters": "The learned potential searched about 250 arrangements of the outer waters on that form, and B3LYP-D4 relaxed the whole of the likeliest cluster in which the solute keeps its protons and ligands. Its vibrations are from one-sided differences of DFT's forces, less the potential's estimate of their anharmonic error. A solute X has the chemical potential of X(H₂O)₁₂, less that of (H₂O)₁₂ at a twelfth of the liquid's concentration. One minimum so stands for the liquid's many arrangements. Bound waters may come off as it relaxes, which leaves more than 12 outer ones, and those further ones are subtracted at water's own chemical potential. The solute's conformation isn't searched again among the waters, so it may keep an inner hydrogen bond that they would really open. A free ligand, or an ion with only water's ligands, usually has the mean of two or three independent searches. Any CCSD(T) value with outer waters is ωB97M-V's, plus what CCSD(T) changes in the reaction without them, in which each proton is for this counted as H₃O⁺ less H₂O. There is none if a species has another form among the waters.", "free_energies": "All methods share the terms for nuclear motion: a rigid rotor with B3LYP-D4's unscaled harmonic vibrations, from differences of its forces, with Grimme's free-rotor entropy for modes under about 100 cm⁻¹. Small imaginary wavenumbers, which waters' nearly free turns often give, count as real. The terms include the spin's multiplicity and the symmetry number, which for a complex and its clusters is that of its donors on the nearest ideal polyhedron, halved if it's chiral and its ligand isn't. A linear complex has the whole molecule's, if that is larger. Other forms, conformers and orbital degeneracy aren't counted. Solutes are at 1 mol/L, and water is the pure liquid.", "stand_ins": "So it searched again, with a closed-shell element standing in for the centre, for the forms and outer waters of [CoCl₅(H₂O)]²⁻, and for the forms and outer waters of [CoCl₆]³⁻. DFT relaxed both results with the real element, and the second was taken if it was clearly lower or a new form.", "energies": "Final energies are single points by PySCF, in the def2-TZVPD basis with density fitting, in SMD's continuum of water at 25 °C, with SMD18's radii for Br and I and at least 2 Å for each metal. Elements past Kr have def2's scalar-relativistic core potentials, and there is no other relativity, no spin–orbit coupling and no counterpoise correction. The second continuum is C-PCM, with 1.2 times the van der Waals radii (1.32 Å for H, and at least 2.4 Å for metals) and no surface tensions. The values in a vacuum are on the same structures. There most ions with two or more negative charges don't bind their last electrons, which only the basis holds in. ", "water": "With outer waters, a water molecule's chemical potential is the step from (H₂O)₁₂ to (H₂O)₁₃, by the means of about 16 searches of each. Without them, it's that of one molecule in the continuum, at 55.34 mol/L.", "properties": "Charges, spins and Wiberg's bond orders are of ωB97M-V's orbitals in SMD, in intrinsic atomic orbitals that are built on the free atoms' Hartree–Fock orbitals. The frontier levels are that calculation's too, where the lowest empty one is often a diffuse state, and the dipole is about the centre of mass.", "tests": "Of 464 species that were searched again with twice the starts, 13 came out over 14 kJ/mol lower with outer waters, which is 2.5 powers of ten in a constant, and 13 as much higher. The largest fall was 25 kJ/mol. Of 925 searches of outer waters on ions that had several, 1 ended over 25 kJ/mol above their middle one, or the lower of two. Such a stray is left out, but wouldn't be noticed in a complex with a ligand, which nearly always has only one. In 189 reactions with no outer waters, ωB97M-V/def2-QZVPPD was 2.9 kJ/mol from the main method on average (4.2% of their free energies' mean size). In 189 reactions with no outer waters, ωB97M-V by Psi4 was 0.9 kJ/mol from the main method on average (1.3% of their free energies' mean size).", "runs": "The runs below include those on rival forms, whose warnings needn't apply to the forms that are used."}, "doubts": ["Some of these results are doubtful; see the notes after them."], "results": [{"model": "with 12 outer waters", "equation": "[CoCl₅(H₂O)]²⁻ + Cl⁻ ⇌ [CoCl₆]³⁻ + H₂O", "known_error": "Against 553 binding constants that were measured, or follow from measured constants, ωB97M-V's values with 12 outer waters were 2.5 powers of ten off on average (50% of their mean size), with a mean error of +1.8. The other methods' average misses were: PBE0-D3(BJ) 3.3, r²SCAN-D4 2.9, CCSD(T) 2.5 (on 131). Between like-charged cases that differ only in the ion or the ligand, the 2741 changes were off by 67% of their measured mean size, and 92% of the 1754 of a power of ten or more had the right sign. Within one oxidation state, the 2708 changes were off by 67% of their measured mean size, and 92% of the 1736 of a power of ten or more had the right sign. The check of ωB97M-V, whose marks were 2 powers of ten, 50% and 85%, was missed. For the 270 with a ligand that we class, like this one, as binding by one donor, the mean error was +0.3, with a standard deviation of 1.9. For the 2 with this ion, the mean error was +4.0. For the 39 with this ligand, the mean error was −1.0, with a standard deviation of 2.0. Too few have this case's charges to give an error for those.", "scatter": "Independent searches of one solute's outer waters scatter by about 6 kJ/mol, which here is a standard deviation of about 1.5 in the value.", "log₁₀ K of binding": {"ωB97M-V": -7.3, "PBE0-D3(BJ)": -6.9, "r²SCAN-D4": -8.5}, "agreement": "The 3 methods agree in sign, and span 1.6, or 22% of ωB97M-V's value. They share the structures and the model of the water, whose errors aren't in that spread."}, {"model": "with no outer waters", "equation": "[CoCl₅(H₂O)]²⁻ + Cl⁻ ⇌ [CoCl₆]³⁻ + H₂O", "known_error": "Against 553 binding constants that were measured, or follow from measured constants, ωB97M-V's values with no outer waters were 9.3 powers of ten off on average (185% of their mean size), with a mean error of +9.3. The other methods' average misses were: PBE0-D3(BJ) 10.0, r²SCAN-D4 10.1, LC-ωPBE-D3(BJ) 10.4, CCSD(T) 9.1 (on 188). Between like-charged cases that differ only in the ion or the ligand, the 2741 changes were off by 121% of their measured mean size, and 93% of the 1754 of a power of ten or more had the right sign. Within one oxidation state, the 2708 changes were off by 120% of their measured mean size, and 93% of the 1736 of a power of ten or more had the right sign. The check of ωB97M-V, whose marks were 2 powers of ten, 50% and 85%, was missed. For the 270 with a ligand that we class, like this one, as binding by one donor, the mean error was +6.9, with a standard deviation of 5.1. For the 2 with this ion, the mean error was +27.5. For the 39 with this ligand, the mean error was +8.3, with a standard deviation of 4.2. Too few have this case's charges to give an error for those.", "log₁₀ K of binding": {"ωB97M-V": -6.0, "PBE0-D3(BJ)": -6.2, "r²SCAN-D4": -6.3, "LC-ωPBE-D3(BJ)": -6.5}, "agreement": "The 4 methods agree in sign, and span 0.5, or 8% of ωB97M-V's value. They share the structures and the model of the water, whose errors aren't in that spread.", "in_another_continuum": {"ωB97M-V in C-PCM": -4.2}}], "free_energy's_parts_kJ_per_mol": {"ωB97M-V energy in a vacuum": 588.1, "ωB97M-V SMD solvation": -549.7, "B3LYP-D4 nuclear motion, with spin and symmetry": -3.9, "total with no outer waters": 34.4, "ωB97M-V change to the model with outer waters": 7.5, "total with 12 outer waters": 41.9}, "species": [{"species": "[CoCl₅(H₂O)]²⁻", "spin": "singlet", "spins_tried": ["singlet", "quintet"], "coordination_number": 6, "shape": "octahedral", "opposite_each_other": ["Cl and Cl", "Cl and Cl", "Cl and H₂O"], "bonds_to_the_centre": [{"donor": "Cl", "B3LYP-D4_lengths_Å": [2.261, 2.303, 2.305, 2.324, 2.325], "ωB97M-V_bond_orders": [0.53, 0.45, 0.45, 0.42, 0.42]}, {"donor": "H₂O", "B3LYP-D4_lengths_Å": [2.018], "ωB97M-V_bond_orders": [0.25]}], "ωB97M-V_charges_e": {"Co": 1.17, "Cl, on average": -0.66, "H₂O": 0.11}, "most_positive_proton": {"on": "O", "ωB97M-V_charge_e": 0.416, "B3LYP-D4_bond_length_Å": 0.976}, "ωB97M-V_levels_eV": {"highest filled": -8.762, "lowest empty": -0.394}, "ωB97M-V_dipole_D": 6.83, "ωB97M-V_SMD_solvation_energy_kJ_per_mol": -726.9, "B3LYP-D4_zero_point_energy_kJ_per_mol": 82.2, "symmetry_number": 4, "searched": {"relaxations by the learned potential": 1584, "constitutions ranked by DFT": 25, "forms that DFT began to relax": 31}, "other_forms": [{"form": "[CoCl₅]²⁻", "spin": "quintet", "shape": "trigonal bipyramidal", "donors": {"Cl": 5}, "free_energy_above_it_with_no_outer_waters_kJ_per_mol": {"ωB97M-V": -11.5, "PBE0-D3(BJ)": -57.6, "r²SCAN-D4": -25.8, "LC-ωPBE-D3(BJ)": -20.3}}, {"form": "[CoCl₅(H₂O)]²⁻", "spin": "quintet", "shape": "octahedral", "donors": {"Cl": 5, "H₂O": 1}, "free_energy_above_it_with_no_outer_waters_kJ_per_mol": {"ωB97M-V": 12.2, "PBE0-D3(BJ)": -28.2, "r²SCAN-D4": 0.8, "LC-ωPBE-D3(BJ)": 13.7}}], "forms_compared_with_outer_waters": {"about": "Each is from its own search, and as DFT left it. Their free energies are by ωB97M-V and the learned potential's vibrations, and are unsure by about 10 kJ/mol. ", "forms": [{"form": "[CoCl₅(H₂O)]²⁻", "spin": "singlet", "shape": "octahedral", "donors": {"Cl": 5, "H₂O": 1}, "free_energy_kJ_per_mol": 0}, {"form": "[CoCl₅]²⁻", "spin": "quintet", "shape": "trigonal bipyramidal", "donors": {"Cl": 5}, "free_energy_kJ_per_mol": 17}]}, "its_clusters_with_outer_waters": [{"hydrogen_bonds_given_to_the_outer_waters": 2, "hydrogen_bonds_taken_from_them": 8, "ωB97M-V_charge_on_them_e": -0.28, "B3LYP-D4_bonds_to_the_centre_Å": {"Cl": [2.284, 2.295, 2.298, 2.32, 2.342], "H₂O": [1.956]}, "ωB97M-V_chemical_potential_less_that_with_no_outer_waters_kJ_per_mol": -31.4}]}, {"species": "Cl⁻", "spin": "singlet", "ωB97M-V_most_negative_donor's_charge_e": -1.0, "ωB97M-V_levels_eV": {"highest filled": -8.9, "lowest empty": 2.17}, "ωB97M-V_dipole_D": 0.0, "ωB97M-V_SMD_solvation_energy_kJ_per_mol": -269.7, "B3LYP-D4_zero_point_energy_kJ_per_mol": 0.0, "symmetry_number": 1, "its_clusters_with_outer_waters": [{"hydrogen_bonds_given_to_the_outer_waters": 0, "hydrogen_bonds_taken_from_them": 4, "ωB97M-V_charge_on_them_e": -0.25, "ωB97M-V_chemical_potential_less_that_with_no_outer_waters_kJ_per_mol": -32.2}, {"hydrogen_bonds_given_to_the_outer_waters": 0, "hydrogen_bonds_taken_from_them": 4, "ωB97M-V_charge_on_them_e": -0.27, "ωB97M-V_chemical_potential_less_that_with_no_outer_waters_kJ_per_mol": -30.5}, {"hydrogen_bonds_given_to_the_outer_waters": 0, "hydrogen_bonds_taken_from_them": 4, "ωB97M-V_charge_on_them_e": -0.26, "ωB97M-V_chemical_potential_less_that_with_no_outer_waters_kJ_per_mol": -31.9}]}, {"species": "[CoCl₆]³⁻", "spin": "singlet", "spins_tried": ["singlet", "quintet"], "coordination_number": 6, "shape": "octahedral", "bonds_to_the_centre": [{"donor": "Cl", "B3LYP-D4_lengths_Å": [2.334, 2.335, 2.335, 2.336, 2.336, 2.336], "ωB97M-V_bond_orders": [0.42, 0.42, 0.42, 0.42, 0.42, 0.42]}], "ωB97M-V_charges_e": {"Co": 1.15, "Cl, on average": -0.69}, "ωB97M-V_levels_eV": {"highest filled": -8.405, "lowest empty": -0.007}, "ωB97M-V_dipole_D": 0.02, "ωB97M-V_SMD_solvation_energy_kJ_per_mol": -1515.5, "B3LYP-D4_zero_point_energy_kJ_per_mol": 17.1, "B3LYP-D4_symmetric_stretch_of_the_bonds_to_the_centre_cm⁻¹": 254, "symmetry_number": 24, "searched": {"relaxations by the learned potential": 1584, "constitutions ranked by DFT": 9, "forms that DFT began to relax": 9}, "other_forms": [{"form": "[CoCl₆]³⁻", "spin": "quintet", "shape": "octahedral", "donors": {"Cl": 6}, "free_energy_above_it_with_no_outer_waters_kJ_per_mol": {"ωB97M-V": 2.1, "PBE0-D3(BJ)": -38.2, "r²SCAN-D4": -7.8, "LC-ωPBE-D3(BJ)": 2.6}}], "B3LYP-D4_harmonic_wavenumbers_cm⁻¹": "112 115 121 154 156 157 174 175 178 201 202 254 284 284 285", "B3LYP-D4_atoms_Å": "Co 0.000 0.000 0.000; Cl -1.818 -1.459 -0.119; Cl 1.819 1.460 0.119; Cl -0.087 -0.088 2.333; Cl 1.464 -1.821 -0.016; Cl -1.463 1.819 0.016; Cl 0.087 0.088 -2.332", "forms_compared_with_outer_waters": {"about": "Each is from its own search, and as DFT left it. Their free energies are by ωB97M-V and the learned potential's vibrations, and are unsure by about 10 kJ/mol. ", "forms": [{"form": "[CoCl₆]³⁻", "spin": "singlet", "shape": "octahedral", "donors": {"Cl": 6}, "free_energy_kJ_per_mol": 0}, {"form": "[CoCl₆]³⁻", "spin": "quintet", "shape": "octahedral", "donors": {"Cl": 6}, "free_energy_kJ_per_mol": 44}]}, "its_clusters_with_outer_waters": [{"hydrogen_bonds_given_to_the_outer_waters": 0, "hydrogen_bonds_taken_from_them": 12, "ωB97M-V_charge_on_them_e": -0.68, "B3LYP-D4_bonds_to_the_centre_Å": {"Cl": [2.31, 2.314, 2.314, 2.315, 2.321, 2.322]}, "ωB97M-V_chemical_potential_less_that_with_no_outer_waters_kJ_per_mol": -64.5}], "the_first_cluster's_B3LYP-D4_atoms_Å": "Co 0.000 0.000 0.000; Cl -1.480 -1.789 -0.022; Cl 1.496 1.759 0.076; Cl -0.020 -0.078 2.313; Cl 1.739 -1.536 -0.043; Cl -1.731 1.535 0.028; Cl -0.008 0.088 -2.313; O -2.746 -0.819 -3.594; H -2.773 -0.473 -4.499; H -1.903 -0.477 -3.217; O 4.106 0.310 -1.084; H 3.542 1.048 -0.779; H 3.565 -0.457 -0.798; O -1.664 -3.334 -2.780; H -2.068 -2.620 -3.314; H -1.633 -2.927 -1.887; O 1.145 -3.400 -2.611; H 1.262 -2.788 -1.854; H 0.178 -3.379 -2.791; O -4.252 0.690 -1.729; H -3.464 1.036 -1.258; H -3.859 0.129 -2.433; O -3.217 2.554 3.841; H -2.339 2.814 3.486; H -3.320 1.629 3.522; O 2.899 0.373 -3.616; H 1.991 0.375 -3.246; H 3.459 0.354 -2.807; O -4.491 -0.992 0.525; H -4.611 -0.383 -0.238; H -3.590 -1.343 0.359; O 2.730 -2.260 -4.607; H 2.841 -1.336 -4.290; H 2.149 -2.675 -3.930; O -3.238 -0.087 2.915; H -3.760 -0.279 2.106; H -2.305 -0.114 2.617; O -0.680 3.047 2.648; H -1.001 2.940 1.731; H -0.282 2.166 2.801; O 3.531 0.832 2.414; H 2.806 1.016 1.781; H 4.290 0.634 1.844"}], "notes_on_the_results": {"doubts": ["[CoCl₅(H₂O)]²⁻: Its closed shell is unstable: letting the spins polarise lowers PBE0's energy by 0.04 eV in a small basis, but the energies are the closed shell's.", "[CoCl₅(H₂O)]²⁻: In a cluster with outer waters: Its closed shell is unstable: letting the spins polarise lowers PBE0's energy by 0.02 eV in a small basis, but the energies are the closed shell's.", "[CoCl₆]³⁻: Its closed shell is unstable: letting the spins polarise lowers PBE0's energy by 0.06 eV in a small basis, but the energies are the closed shell's.", "[CoCl₆]³⁻: In a cluster with outer waters: Its closed shell is unstable: letting the spins polarise lowers PBE0's energy by 0.03 eV in a small basis, but the energies are the closed shell's.", "[CoCl₆]³⁻: Other clusters with outer waters were dropped as DFT relaxed them (in 1 attempt, its self-consistent field didn't converge), so any that lasted may be untypical."]}, "run_times": ["a search by a learned potential (OrbMol-v2, with a cheap continuum), with single points by B3LYP-D4 in C-PCM water in PySCF, 7 runs (3 to 12 atoms): 18 to 173 s each on 8 vCPUs (AMD EPYC).", "relaxation of the likeliest forms by B3LYP-D4 in C-PCM water, in PySCF, 12 runs (6 to 9 atoms): 63 to 1,134 s each on 8 vCPUs (AMD EPYC, Intel Xeon).", "a search by a learned potential (OrbMol-v2, with a cheap continuum), with single points and forces by B3LYP-D4 in C-PCM water in PySCF, 4 runs (7 to 9 atoms): 104 to 166 s each on 8 vCPUs (AMD EPYC).", "a search by a learned potential (OrbMol-v2, with a cheap continuum and a closed-shell stand-in for the centre), with single points by B3LYP-D4 in C-PCM water in PySCF, 4 runs (6 to 7 atoms): 78 to 88 s each on 8 vCPUs (AMD EPYC).", "a search by a learned potential (OrbMol-v2, with a cheap continuum and a closed-shell stand-in for the centre), with single points and forces by B3LYP-D4 in C-PCM water in PySCF, 4 runs (7 to 9 atoms): 100 to 176 s each on 8 vCPUs (AMD EPYC).", "relaxation of the likeliest forms by B3LYP-D4 in C-PCM water, in PySCF (3 atoms): 17 s on 4 vCPUs (AMD EPYC).", "vibrations by B3LYP-D4 in C-PCM water, in PySCF, 2 runs (3 to 6 atoms): 5 to 261 s each on 4 vCPUs (AMD EPYC, Intel Xeon).", "def2-TZVPD single points in PySCF, in four functionals in SMD water, and in ωB97M-V also in C-PCM and a vacuum, 13 runs (1 to 9 atoms): 9 to 543 s each on 4 vCPUs (AMD EPYC, Intel Xeon).", "vibrations by B3LYP-D4 in C-PCM water, in PySCF, 4 runs (7 to 9 atoms): 108 to 237 s each on 16 vCPUs (AMD EPYC).", "a search of outer waters by a learned potential (OrbMol-v2, with a cheap continuum), 7 runs (37 to 45 atoms): 343 to 665 s each on 32 vCPUs (AMD EPYC, Intel Xeon).", "relaxation with outer waters by B3LYP-D4 in C-PCM water, in PySCF, 11 runs (37 to 45 atoms): 310 to 4,763 s each on 16 vCPUs (AMD EPYC, Intel Xeon).", "a search of outer waters by a learned potential (OrbMol-v2, with a cheap continuum), with a closed-shell stand-in for the centre, 4 runs (42 to 45 atoms): 393 to 1,262 s each on 32 vCPUs (AMD EPYC, Intel Xeon).", "def2-TZVPD single points in PySCF, in three functionals in SMD water, 4 runs (42 to 45 atoms): 1,526 to 2,353 s each on 16 vCPUs (AMD EPYC).", "vibrations with outer waters by B3LYP-D4 in C-PCM water, in PySCF, 7 runs (37 to 45 atoms): 642 to 2,227 s each on 32 vCPUs (AMD EPYC, Intel Xeon).", "single point by B3LYP-D4 in C-PCM water, in PySCF (1 atoms): 11 s on 4 vCPUs (AMD EPYC).", "def2-TZVPD single points in PySCF, in three functionals in SMD water, 3 runs (37 atoms): 535 to 639 s each on 8 vCPUs (AMD EPYC, Intel Xeon)."]}